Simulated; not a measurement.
{"formula": "Mg5Ge3", "space_group": "I4/mcm", "property": "optical response and colour of a metal", "method": {"name": "r²SCAN", "program": "dft", "known_error": "In our tests on 21 metals, its reflectance near 633 nm missed the measured one by 4 percentage points in the median, but by 19 to 28 in copper, TiN and AuAl₂, and in an earlier test by 38 in VN."}, "notes": ["The spectrum is that of independent particles, without local fields or spin–orbit coupling. The free electrons' damping isn't calculated, but taken as 0.1 eV. The transitions between bands are smeared by 0.1 eV, and their lifetimes, which would smooth peaks and dips, are left out.", "A reflectance is a flat surface's at normal incidence, and the colour is that of its mirror reflection in daylight. They and ε are means over polarisations. The film is free-standing and has that mean ε, and the sunlight is AM1.5G. The sphere is far smaller than the wavelength, and a value for a range is a mean over photon energy.", "The lowest plasmon is taken as the first energy at which ε₁ rises through zero with an ε₂ under 2, or under 5 if that zero is sharp. The strongest peak of energy loss can lie far higher. Over 8 eV ε₁ often grazes zero, so the plasmon can be many eV wide, and another zero could have counted. Its energy hasn't been tested against measurement."], "structure": {"cell": {"a": 6.828, "c": 13.673}, "sites": [["Mg", "4c", 0, 0, 0], ["Mg", "16l", 0.1739, 0.6739, 0.148], ["Ge", "4a", 0, 0, 0.25], ["Ge", "8h", 0.3715, 0.8715, 0]], "relaxed_in": "r²SCAN", "starting_structure": "a guess, made by putting other elements into another crystal's structure, and relaxing or resizing it with learned potentials"}, "values": {"unscreened_plasma_energy_of_free_electrons_eV": 3.44, "least_unscreened_plasma_energy_over_polarisations_eV": 2.58, "polarisation_of_plasmon_and_onset": "across c", "lowest_plasmon_eV": 14.22, "interband_onset_eV": null, "reflectance_percent": {"450 nm": 64, "550 nm": 56, "633 nm": 58, "650 nm": 57}, "permittivity_at_633_nm": {"ε1": 9.8, "ε2": 32}, "interband_ε2": {"0.5 eV": 44, "0.75 eV": 33, "1 eV": 16, "1.25 eV": 12, "1.5 eV": 19, "2 eV": 31, "3 eV": 24, "5 eV": 4.7}, "colour_CIELAB": {"L*": 80, "a*": 3, "b*": -6, "C*": 7}, "sunlight_absorbed_by_an_opaque_piece_percent": 44, "daylight_through_a_10_nm_film_percent": 15, "width_of_hyperbolic_range_eV": 0.0, "absorption_of_a_small_sphere_in_water_um2_per_um3": {"400 to 700 nm": 8.3, "700 to 1350 nm": 4.9}, "mean_interband_ε2_from_800_to_2500_nm": 23}, "ground_state": {"method": "r²SCAN", "program": "dft", "energy_above_hull_meV_per_atom": 147, "magnetic_order": "none"}, "notes_on_the_results": {"notes": ["The free electrons' plasma energy is 3.44 eV (3.8 across c and 2.6 along c). The plasmon is given for light polarised across c, where the crystal conducts best. That polarisation's ε₁ first rises through zero at 1.10 eV, but with an ε₂ of 12 that is too damped to count as a plasmon. The lowest zero that is sharp, or has little loss, is the plasmon at 14.22 eV.", "Up to 8 eV, the mean ε₂ of the transitions between bands has a local peak of 34 at 2.6 eV. For light polarised across c, the ε₂ of the transitions between bands is already over 1 at 0.3 eV, the lowest energy that is looked at, so no onset is given. A clear window, in which it stays under 1 just above the plasmon, is looked for only where the plasmon lies under 5 eV.", "Between 0.5 and 5 eV, a small sphere of it in water absorbs with its most prominent peak at 1.08 eV, where its cross-section for each volume is 8.2 μm² per μm³ and ε is −1.3 + 13i for the polarisation that absorbs most. By 5 eV that cross-section has risen further, to 77. The sphere's plasmon needs ε₁ near −3.5 and a small ε₂.", "From 0.38 eV to 0.84 eV, ε₁ is negative for one polarisation and positive for another, and that is the widest of several such stretches. But to count as hyperbolic it has to be larger in size than ε₂ in both, and no such range is 0.05 eV wide. Within that stretch it comes nearest at 0.52 eV, where ε is −49 + 54i across c and 20 + 47i along c."]}, "run_times": {"this_property": ["r²SCAN single point with independent-particle optics (16 atoms, 200 k-points, 100-point k-mesh for the optics, 185 bands, k·p interpolation between the k-points): 1.7 min on 4 vCPUs (AMD EPYC)."]}}